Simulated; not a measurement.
{"formula": "NiV(PO4)2", "space_group": "P2_1/m", "property": "a calculation that gave no result", "of": {"calculation": "the electrons' response", "settings": {"functional": "hse06"}}, "method": {"name": "the electrons' response in HSE06, for the crystal as relaxed in r²SCAN+U (U = 2.4 eV on Ni and 1 eV on V)", "program": "dft"}, "notes": ["The remaining notes are on the crystal's structure and ground state.", "In our tests on oxides, the gap in r²SCAN with a U missed measured ones by 0.5 eV on average, and was about as often too wide as too narrow.", "r²SCAN+U can choose the wrong magnetic order, or give one to a crystal that really has none."], "structure": {"cell": {"a": 4.769, "b": 5.767, "c": 9.713, "beta": 88.18}, "sites": [["Ni", "2e", 0.0542, 0.25, 0.2321], ["V", "2e", 0.4678, 0.25, 0.7285], ["P", "2e", 0.5907, 0.25, 0.407], ["P", "2e", 0.8776, 0.25, 0.9074], ["O", "2e", 0.1918, 0.25, 0.8649], ["O", "2e", 0.2793, 0.25, 0.3969], ["O", "2e", 0.6572, 0.25, 0.5654], ["O", "2e", 0.8391, 0.25, 0.0596], ["O", "4f", 0.2765, 0.5464, 0.1671], ["O", "4f", 0.2586, 0.5389, 0.6613]], "relaxed_in": "r²SCAN+U (U = 2.4 eV on Ni and 1 eV on V)", "starting_structure": "a calculated one from the Materials Project"}, "ground_state": {"method": "r²SCAN+U", "program": "dft", "energy_above_hull_meV_per_atom": 45, "magnetic_order": "antiferromagnetic"}, "notes_on_the_results": {"notes": ["It was stopped before it finished."]}, "run_times": {"this_calculation": ["HSE06 single point (48 atoms, 18 k-points, spin-polarised): 18 min on 16 vCPUs (AMD EPYC).", "HSE06 DFPT permittivity and Born charges with their ground state, unfinished (48 atoms, 18 k-points, spin-polarised): 18 h on 16 vCPUs (Intel Xeon).", "Together these used 285 vCPU-hours."]}}